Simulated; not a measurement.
{"case": "Cl as an interstitial at the interface of TiN(001) on Si(001)", "method": "The results below are calculated by density functional theory, and not measured. Each follows the name of its functional. The learned potential PET-MAD relaxed 234 starting structures. From its lowest, the roomiest holes and displacements of the best, r²SCAN in our DFT code (PAW, 500 eV, Gaussian smearing of 0.1 eV) relaxed 33 to 0.02 eV/Å on a shifted 3×3 k-mesh, and gave the listed sites' values on 5×5. The slab has a dipole correction. Its two ends are held, at the distance that PET-MAD's relaxation or else the clean cell gave, unless r²SCAN's stress across it was over 0.3 GPa and so reset that. HSE06, also in our DFT code, ran on the whole cell at r²SCAN's structures. Its value is its difference from r²SCAN on 2×2, added to r²SCAN's. Taking that on 2×2 with another shift instead moves the energies and shifts that are given by up to 0.10 eV. For 4 of HSE06's sites our DFT code warned that a state with a gap or unpaired electrons might lie lower, which wasn't pursued. Band edges are the bulk crystal's in the same functional, placed in the cell by the potential at its atoms. For the lower density, only each region's lowest site, and any undistorted rival of a distorted one, were relaxed again by r²SCAN in a wider cell, with spin where they had it and values on 3×3. The meshes leave a change of under about 0.03 eV between the densities unresolved. A site has spin only where a moment is given. Nothing has spin–orbit coupling.", "check_against_measurements": "This method failed its check against measurements: r²SCAN missed 14 segregation and partition energies at silicides and germanides by 0.46 eV (root mean square), against 0.28 eV for guessing zero, though nearly all of those rest on one study each and about half weren't at equilibrium. Its shifts at the lowest site missed 22 measured changes in the effective barrier, mostly at unknown densities of dopant, by 0.26 eV, against 0.29 eV for guessing no change, and had the right sign for only 11 of the 15 that were 0.1 eV or more. No measurement tested the segregation energy from the semiconductor's interior, which site is lowest, the barriers themselves, or any value in HSE06 or at the lower density.", "numerical_checks": "In 24 cases at contacts, r²SCAN single points in VASP came within 0.08 eV of our DFT code's for one segregation energy each and any shift, and a finer k-mesh moved those by up to 0.04 eV. A longer search found no lower site for that energy but for a form of Se in Si that only a dense sheet can take. A slab thinner by a fifth moved four dopants' energies at one contact by up to 0.07 eV from the semiconductor's interior and 0.13 eV from the metal's.", "limits": "This is one ordered interface at 0 K, with one dopant atom in each cell. It has no steps, dislocations, vacancies, clusters or second phases, which can dominate a real sample, and nothing tests whether so much of the dopant would dissolve.", "interface": "Calculated figures here are r²SCAN's, unless another method is named. TiN (rock salt, space group Fm-3m, with a = 4.23 Å before straining) is laid with its (001) face on Si(001), and its [1 0 0] direction along the semiconductor's [3 1 0]. The semiconductor has r²SCAN's own lattice, and the contact is strained to fit it, by +1.7% both along that direction and across it. That leaves it under a mean tension of 7.1 GPa, which a relaxed film lacks. That stress lowers a dopant's energy inside the contact by about 0.22 eV for each 5 Å³ that it adds, and does the opposite for one that shrinks the crystal. This orientation was picked because it fits a small cell, and needn't be the one in which a real film grows. The Si ends in a plane of 5 Si, with 2 bonds between those atoms. The next plane has 8 Ti and 8 N, and the one over it 8 Ti and 8 N. The bonds from the semiconductor to the contact, up to 1.2 times the sum of the covalent radii, are 6 Si–Ti of 2.56 to 2.91 Å and 2 Si–N of 1.84 to 1.86 Å. The slab has 30 Å of the semiconductor under 15 Å of the contact. The contact's far face is held on the strained crystal's sites, and is bare. Hydrogen closes every bond of the semiconductor's far face. The learned potential PET-MAD searched over where the contact begins and how the two lie, and r²SCAN relaxed 2 of its lowest structures. The lowest of those was taken. Short anneals with that potential then found no lower arrangement of the same atoms, and in r²SCAN another is only 0.18 eV higher. The search may have missed a lower structure, and kept only abrupt ones, so any mixing or further reaction of the two crystals is left out. The structure wasn't compared with a measured one.", "definitions": "The segregation energy is that of the cell with Cl on the lowest site found at the interface, less that with it on the lowest found in one side's interior, both as an interstitial. It is negative where the dopant prefers the interface, which reaches from about 3.0 Å under the boundary to 4.3 Å over it. The boundary is the height at which Si, below, meets TiN. The energies in sites count from that lowest site at the interface. Every cell is neutral and has one dopant, so in an interior too the dopants form a sheet. Its carriers can pass to the other side, 1 to 2 nm away, so that reference isn't a bulk crystal's at a set Fermi level. The shift is the doped cell's barrier for electrons less the clean cell's, from the electrostatic potential at the deep atoms of each side, so that it includes any band bending in the first 1 to 2 nm. The barrier for holes changes by as much the other way. A barrier lies between the Fermi level and a band edge of bulk Si, and is negative where the Fermi level is in that band. Cl was also tried in place of Si, with DFT only where the potential put that near the lowest. Sites that replace different atoms are compared at the chemical potentials that the crystals Si and TiN set. It wasn't tried in place of Ti or N, where it may lie lower.", "warnings": ["HSE06 had a coarse k-mesh here, on which other contacts' shifts were up to about 0.1 eV off.", "In r²SCAN the fit leaves TiN under a mean tension of 7.1 GPa, which can move a misfitting dopant's energy there by tenths of an eV from a relaxed film's.", "Some of these results are doubtful; see the notes after them."], "dopant_density_in_1e14_per_cm2": 1.35, "segregation_energy_eV": {"from the interior of Si": {"r2SCAN": -3.4, "HSE06": -3.42}, "from the interior of TiN": {"r2SCAN": -10.39, "HSE06": -10.29}}, "electron_barrier_shift_eV": {"r2SCAN": 0.24, "HSE06": 0.32}, "lowest_site_at_the_interface": {"relaxed_in": "r2SCAN", "place": "the interface", "sort": "as an interstitial", "height_over_the_boundary_A": -1.1, "neighbours": "1 Si at 2.22 Å and 1 Ti at 2.41 Å", "largest_move_of_another_atom_A": 1.1}, "partition_energy_eV": {"inside TiN less inside Si": {"r2SCAN": 6.99, "HSE06": 6.87}}, "barriers_eV": {"r2SCAN": {"clean": {"for electrons": 0.54, "for holes": 0.24}, "doped": {"for electrons": 0.78, "for holes": 0.0}}, "HSE06": {"clean": {"for electrons": 0.68, "for holes": 0.47}, "doped": {"for electrons": 1.0, "for holes": 0.15}}}, "at_a_lower_density_in_r2SCAN": {"dopant_density_in_1e14_per_cm2": 0.67, "segregation_energy_eV": {"from the interior of Si": -3.2, "from the interior of TiN": -10.28}, "electron_barrier_shift_eV": 0.13, "neighbours_at_the_interface": "1 Si at 2.21 Å and 1 Ti at 2.42 Å"}, "sites": [{"relaxed_in": "r2SCAN", "place": "the interior of Si", "sort": "as an interstitial", "height_over_the_boundary_A": -15.3, "neighbours": "2 Si at 2.16 Å", "largest_move_of_another_atom_A": 0.8, "counts_as_the_interface": false, "energy_eV": {"r2SCAN": 3.44}, "raises_the_upper_ends_levels_against_the_lowers_by_eV": {"r2SCAN": 0.6}}, {"relaxed_in": "r2SCAN", "place": "the interior of Si", "sort": "as an interstitial", "height_over_the_boundary_A": -13.9, "neighbours": "2 Si at 2.16 to 2.17 Å", "largest_move_of_another_atom_A": 0.8, "counts_as_the_interface": false, "energy_eV": {"r2SCAN": 3.4, "HSE06": 3.42}, "raises_the_upper_ends_levels_against_the_lowers_by_eV": {"r2SCAN": 0.58}}, {"relaxed_in": "r2SCAN", "place": "the first atomic layer of Si", "sort": "in place of Si", "height_over_the_boundary_A": -1.3, "neighbours": "1 Si at 2.18 Å and 1 Ti at 2.66 Å", "replaces_atom": 110, "moved_off_that_site_A": 1.3, "counts_as_the_interface": true, "energy_eV": {"r2SCAN": -0.05, "HSE06": 0.05}, "electron_barrier_shift_eV": {"r2SCAN": -0.09, "HSE06": -0.12}}, {"relaxed_in": "r2SCAN", "place": "the interface", "sort": "as an interstitial", "height_over_the_boundary_A": -1.2, "neighbours": "1 Si at 2.20 Å and 1 Ti at 2.52 Å", "largest_move_of_another_atom_A": 0.9, "counts_as_the_interface": true, "energy_eV": {"r2SCAN": 0.38}, "electron_barrier_shift_eV": {"r2SCAN": 0.01}}, {"relaxed_in": "r2SCAN", "place": "the interface", "sort": "as an interstitial", "height_over_the_boundary_A": -1.2, "neighbours": "1 Si at 2.18 Å and 1 Ti at 2.54 Å", "largest_move_of_another_atom_A": 1.0, "counts_as_the_interface": true, "energy_eV": {"r2SCAN": 0.37}, "electron_barrier_shift_eV": {"r2SCAN": -0.02}}, {"relaxed_in": "r2SCAN", "place": "the interface", "sort": "as an interstitial", "height_over_the_boundary_A": -1.1, "neighbours": "1 Ti at 2.36 Å", "counts_as_the_interface": true, "energy_eV": {"r2SCAN": 0.41}, "electron_barrier_shift_eV": {"r2SCAN": 0.19}}, {"relaxed_in": "r2SCAN", "place": "the interface", "sort": "as an interstitial", "height_over_the_boundary_A": -1.1, "neighbours": "1 Si at 2.22 Å and 1 Ti at 2.41 Å", "largest_move_of_another_atom_A": 1.1, "counts_as_the_interface": true, "energy_eV": {"r2SCAN": 0.0, "HSE06": 0.0}, "electron_barrier_shift_eV": {"r2SCAN": 0.24, "HSE06": 0.32}}, {"relaxed_in": "r2SCAN", "place": "the interior of TiN", "sort": "as an interstitial", "height_over_the_boundary_A": 6.3, "neighbours": "4 Ti at 2.21 to 2.24 Å", "counts_as_the_interface": false, "energy_eV": {"r2SCAN": 10.39, "HSE06": 10.29}}], "change_in_an_electrons_potential_energy": {"about": "In r²SCAN, with the dopant on that lowest site: the median over the other atoms in slices of 4 Å, against the deep atoms of Si.", "height_over_the_boundary_A": [-30, -26, -21, -18, -15, -11, -6, -2, 2, 6, 11, 15], "eV": [0.0, 0.0, 0.0, 0.0, 0.01, 0.02, 0.03, 0.1, -0.24, -0.24, -0.24, -0.24]}, "structures": {"about": "Cartesian positions in Å, both relaxed in r²SCAN. The doped one has the lowest site at the interface, and began from PET-MAD's relaxed structure. Atoms count from 1.", "cell": [[3.8496, 7.6993, 0.0], [-7.6993, 3.8496, 0.0], [0.0, 0.0, 61.0836]], "boundary_z": 38.74, "held_atoms": [1, 2, 9, 10, 17, 18, 25, 26, 33, 34, 41, 42, 43, 44, 45, 46, 47, 48, 49, 50, 180, 181, 182, 183, 190, 191, 192, 193, 200, 201, 202, 203, 210, 211, 212, 213, 220, 221, 222, 223, 230, 231, 232, 233, 240, 241, 242, 243, 250, 251, 252, 253], "clean": ["Si 1.914 4.133 7.873", "Si -3.861 3.785 9.159", "Si -3.861 5.714 10.517", "Si -1.936 1.902 11.876", "Si -1.936 3.827 13.236", "Si -3.861 11.524 14.596", "Si -0.011 1.899 15.957", "Si -1.936 9.599 17.317", "Si 1.914 7.982 7.873", "Si -3.861 7.634 9.159", "Si -3.861 9.564 10.517", "Si -1.936 5.752 11.876", "Si -1.936 7.677 13.236", "Si -0.011 3.824 14.596", "Si -0.011 5.749 15.957", "Si -5.786 5.750 17.317", "Si -1.936 4.133 7.873", "Si -3.861 11.484 9.159", "Si -0.011 1.864 10.517", "Si -1.936 9.601 11.876", "Si -5.786 3.827 13.236", "Si -0.011 7.674 14.596", "Si -0.011 9.599 15.957", "Si 1.914 5.750 17.317", "Si -1.936 7.982 7.873", "Si -0.011 3.785 9.159", "Si -0.011 5.714 10.518", "Si -5.786 5.752 11.876", "Si 1.914 3.827 13.236", "Si -3.861 3.824 14.596", "Si -3.861 5.749 15.957", "Si -1.936 1.900 17.317", "Si -5.786 4.133 7.873", "Si -0.011 7.634 9.159", "Si -0.011 9.563 10.517", "Si 1.914 5.752 11.876", "Si 1.914 7.677 13.236", "Si -3.861 7.674 14.596", "Si -3.861 9.599 15.957", "Si -1.936 5.750 17.317", "H 1.915 5.606 7.671", "H -5.786 7.416 6.500", "H -1.936 1.756 7.670", "H 1.914 7.415 6.500", "H -1.935 3.566 6.500", "H -1.937 5.606 7.671", "H -1.935 9.455 7.669", "H -1.936 7.415 6.500", "H -5.785 5.606 7.670", "H -5.785 3.566 6.500", "Si -5.786 3.825 18.677", "Si -0.011 7.674 20.039", "Si -0.011 9.599 21.399", "Si 1.915 5.751 22.760", "Si 1.915 7.676 24.121", "Si -3.861 7.675 25.482", "Si -3.862 9.599 26.844", "Si -1.931 5.741 28.196", "Si -1.934 7.659 29.558", "Si -0.016 3.816 30.934", "Si 1.914 3.825 18.678", "Si -3.861 3.825 20.038", "Si -3.861 5.749 21.398", "Si -1.936 1.901 22.760", "Si -1.936 3.825 24.122", "Si -3.859 11.525 25.483", "Si -0.005 1.902 26.842", "Si -1.939 9.595 28.207", "Si -5.783 3.824 29.566", "Si -0.009 7.675 30.918", "Si 1.913 7.675 18.677", "Si -3.861 7.674 20.038", "Si -3.861 9.600 21.397", "Si -1.937 5.749 22.760", "Si -1.938 7.676 24.118", "Si -0.008 3.824 25.478", "Si -0.011 5.751 26.834", "Si -5.781 5.755 28.209", "Si 1.908 3.840 29.565", "Si -3.853 3.817 30.923", "Si -1.936 3.825 18.677", "Si 3.838 7.675 20.037", "Si -0.012 1.901 21.398", "Si -1.937 9.600 22.758", "Si -5.787 3.825 24.118", "Si -0.014 7.677 25.477", "Si -0.017 9.600 26.839", "Si 1.908 5.758 28.200", "Si 1.912 7.689 29.554", "Si -3.861 7.680 30.913", "Si -1.936 7.675 18.678", "Si -0.011 3.826 20.038", "Si -0.011 5.750 21.400", "Si -5.786 5.750 22.758", "Si -5.783 7.674 24.118", "Si -3.864 3.826 25.480", "Si -3.860 5.749 26.842", "Si -1.937 1.904 28.191", "Si -1.932 3.818 29.560", "Si 3.833 7.691 30.916", "Si -0.006 5.750 32.273", "Si -5.789 5.695 33.697", "Si -5.741 7.621 35.017", "Si -3.733 3.901 36.482", "Si -2.963 5.871 37.786", "Si -0.008 9.591 32.292", "Si 1.953 5.672 33.599", "Si 1.962 7.546 34.968", "Si -3.819 7.685 36.459", "Si -4.519 9.461 37.886", "Si -3.897 5.752 32.265", "Si -1.945 1.863 33.666", "Si -1.974 3.901 34.882", "Si 3.793 7.596 36.510", "Si -0.721 1.951 37.392", "Si -3.832 9.616 32.261", "Si -1.969 5.829 33.581", "Si -1.963 7.769 34.954", "Si -0.063 3.838 36.191", "Si -0.361 5.757 37.490", "Si -0.013 1.894 32.314", "Si -1.927 9.694 33.662", "Si -5.761 3.837 35.187", "Si -0.009 7.681 36.215", "Si -3.103 1.850 37.394", "Ti -3.265 11.116 39.940", "N -3.273 6.156 39.576", "Ti -4.254 9.092 41.889", "N -4.216 4.264 41.935", "Ti -5.172 7.151 44.004", "N -1.339 10.040 44.079", "Ti -2.174 8.205 39.939", "N -2.282 3.321 39.925", "Ti -3.243 6.187 41.915", "N 0.590 9.084 41.991", "Ti -4.233 4.269 44.041", "N -0.373 7.150 44.073", "Ti 0.635 9.079 39.910", "N 0.604 4.201 39.901", "Ti -0.355 7.158 41.972", "N -0.377 2.329 41.990", "Ti -1.345 5.231 44.060", "N 2.508 8.107 44.085", "Ti 1.414 6.198 39.751", "N -6.136 5.215 39.842", "Ti 0.592 4.277 41.978", "N -3.269 11.005 41.937", "Ti -0.367 2.331 44.083", "N -4.231 9.076 44.028", "Ti -5.302 7.080 39.928", "N -1.349 10.057 39.869", "Ti -6.168 5.240 41.971", "N -2.304 8.118 41.919", "Ti -3.266 10.995 44.045", "N -3.260 6.191 44.039", "Ti -4.230 4.161 39.938", "N -0.396 7.240 39.908", "Ti -1.325 10.029 41.971", "N -1.330 5.224 41.949", "Ti -2.305 8.112 44.018", "N -2.299 3.304 44.088", "Ti -1.272 5.145 39.907", "N 2.490 8.087 39.914", "Ti -2.272 3.283 42.001", "N 1.547 6.181 41.914", "Ti 0.589 9.085 44.088", "N 0.589 4.263 44.076", "Ti -0.381 2.341 39.912", "N -4.165 9.104 39.673", "Ti 2.481 8.090 41.983", "N -5.184 7.148 41.913", "Ti 1.546 6.180 44.089", "N -6.149 5.225 44.077", "Ti -6.142 5.226 46.181", "N -2.302 8.113 46.146", "Ti -3.265 11.001 48.260", "N -3.265 6.190 48.271", "Ti -4.226 9.077 50.367", "N -4.226 4.264 50.373", "Ti -5.188 7.151 52.482", "N -1.338 10.038 52.482", "Ti -6.150 5.226 54.584", "N -2.300 8.113 54.584", "Ti -1.346 10.042 46.184", "N -1.339 5.227 46.161", "Ti -2.299 8.114 48.263", "N -2.303 3.304 48.284", "Ti -3.263 6.188 50.359", "N 0.586 9.075 50.373", "Ti -4.225 4.263 52.482", "N -0.376 7.151 52.482", "Ti -1.338 10.038 54.584", "N -1.338 5.226 54.584", "Ti -2.306 3.307 46.174", "N 1.550 6.188 46.165", "Ti 0.587 9.073 48.261", "N 0.589 4.264 48.280", "Ti -0.374 7.151 50.381", "N -0.375 2.339 50.373", "Ti -1.338 5.226 52.482", "N 2.512 8.113 52.482", "Ti -2.300 3.301 54.584", "N 1.549 6.188 54.584", "Ti 2.517 8.108 46.173", "N -5.186 7.152 46.142", "Ti 1.548 6.187 48.251", "N -6.147 5.226 48.279", "Ti 0.587 4.264 50.379", "N -3.262 11.000 50.373", "Ti -0.376 2.339 52.482", "N -4.225 9.076 52.482", "Ti 2.512 8.113 54.584", "N -5.188 7.151 54.584", "Ti -4.223 9.068 46.177", "N -4.225 4.265 46.152", "Ti -5.189 7.150 48.266", "N -1.340 10.038 48.279", "Ti -6.152 5.225 50.368", "N -2.301 8.113 50.373", "Ti -3.263 11.000 52.482", "N -3.263 6.188 52.482", "Ti -4.225 9.076 54.584", "N -4.225 4.264 54.584", "Ti -3.266 6.192 46.184", "N 0.586 9.075 46.175", "Ti -4.225 4.263 48.262", "N -0.379 7.150 48.282", "Ti -1.337 10.037 50.367", "N -1.339 5.226 50.372", "Ti -2.300 8.113 52.482", "N -2.300 3.301 52.482", "Ti -3.263 6.188 54.584", "N 0.587 9.076 54.584", "Ti -0.383 7.153 46.168", "N -0.375 2.338 46.175", "Ti -1.338 5.227 48.262", "N 2.513 8.112 48.284", "Ti -2.300 3.300 50.382", "N 1.549 6.188 50.369", "Ti 0.587 9.076 52.482", "N 0.587 4.263 52.482", "Ti -0.376 7.151 54.584", "N -0.376 2.339 54.584", "Ti 0.592 4.261 46.172", "N -3.265 10.998 46.151", "Ti -0.376 2.342 48.261", "N -4.224 9.073 48.274", "Ti 2.510 8.113 50.382", "N -5.187 7.150 50.374", "Ti 1.549 6.188 52.482", "N -6.150 5.226 52.482", "Ti 0.587 4.264 54.584", "N -3.263 11.000 54.584"], "doped": ["Si 1.914 4.133 7.527", "Si -3.861 3.785 8.812", "Si -3.867 5.717 10.172", "Si -1.944 1.919 11.531", "Si -1.950 3.848 12.892", "Si -3.876 11.555 14.253", "Si -0.032 1.934 15.615", "Si -1.959 9.645 16.976", "Si 1.914 7.982 7.526", "Si -3.861 7.634 8.812", "Si -3.867 9.567 10.171", "Si -1.944 5.769 11.531", "Si -1.950 7.697 12.892", "Si -0.027 3.856 14.253", "Si -0.032 5.784 15.615", "Si -5.808 5.795 16.976", "Si -1.936 4.133 7.527", "Si -3.861 11.484 8.812", "Si -0.018 1.868 10.171", "Si -1.944 9.619 11.531", "Si -5.799 3.848 12.892", "Si -0.027 7.705 14.253", "Si -0.032 9.634 15.615", "Si 1.891 5.796 16.976", "Si -1.936 7.982 7.526", "Si -0.011 3.785 8.812", "Si -0.018 5.717 10.172", "Si -5.794 5.769 11.531", "Si 1.900 3.848 12.892", "Si -3.876 3.856 14.253", "Si -3.882 5.784 15.615", "Si -1.958 1.946 16.976", "Si -5.786 4.133 7.526", "Si -0.011 7.634 8.812", "Si -0.018 9.567 10.171", "Si 1.905 5.769 11.531", "Si 1.900 7.697 12.892", "Si -3.876 7.705 14.253", "Si -3.882 9.634 15.615", "Si -1.958 5.796 16.976", "H 1.915 5.606 7.324", "H -5.786 7.416 6.154", "H -1.936 1.756 7.323", "H 1.914 7.415 6.153", "H -1.935 3.566 6.154", "H -1.937 5.606 7.324", "H -1.935 9.455 7.322", "H -1.936 7.415 6.153", "H -5.785 5.606 7.324", "H -5.785 3.566 6.154", "Si -5.813 3.874 18.337", "Si -0.040 7.735 19.699", "Si -0.046 9.664 21.062", "Si 1.878 5.826 22.423", "Si 1.872 7.754 23.786", "Si -3.905 7.763 25.148", "Si -3.911 9.692 26.512", "Si -1.984 5.844 27.861", "Si -1.984 7.773 29.212", "Si -0.073 3.916 30.598", "Si 1.886 3.874 18.337", "Si -3.890 3.885 19.699", "Si -3.896 5.813 21.060", "Si -1.972 1.976 22.423", "Si -1.977 3.905 23.783", "Si -3.905 11.614 25.149", "Si -0.060 1.997 26.509", "Si -1.985 9.707 27.869", "Si -5.851 3.938 29.234", "Si -0.072 7.777 30.586", "Si 1.886 7.724 18.337", "Si -3.891 7.735 19.699", "Si -3.897 9.664 21.060", "Si -1.973 5.826 22.421", "Si -1.980 7.754 23.783", "Si -0.052 3.916 25.144", "Si -0.057 5.845 26.504", "Si -5.835 5.858 27.870", "Si 1.856 3.938 29.233", "Si -3.926 3.955 30.586", "Si -1.964 3.874 18.338", "Si 3.809 7.735 19.699", "Si -0.046 1.964 21.060", "Si -1.974 9.674 22.421", "Si -5.830 3.903 23.783", "Si -0.057 7.766 25.144", "Si -0.063 9.695 26.503", "Si 1.861 5.861 27.874", "Si 1.861 7.793 29.238", "Si -3.903 7.816 30.570", "Si -1.964 7.724 18.338", "Si -0.041 3.886 19.699", "Si -0.046 5.814 21.061", "Si -5.823 5.824 22.422", "Si -5.826 7.752 23.784", "Si -3.905 3.915 25.141", "Si -3.911 5.839 26.506", "Si -1.991 2.005 27.865", "Si -1.994 3.926 29.231", "Si 3.779 7.811 30.614", "Si -0.066 5.841 31.940", "Si -5.797 5.920 33.364", "Si -5.830 7.810 34.797", "Si -3.841 3.969 36.226", "Si -3.179 5.969 37.548", "Si -0.097 9.718 31.924", "Si 1.864 5.804 33.295", "Si 1.813 7.716 34.608", "Si -3.786 7.845 36.116", "Si -3.580 9.920 37.294", "Si -3.928 5.907 31.926", "Si -2.062 1.998 33.307", "Si -2.087 3.981 34.598", "Si 3.767 7.912 35.899", "Si -0.755 2.038 37.230", "Si -3.906 9.730 31.955", "Si -2.009 5.905 33.266", "Si -1.977 7.844 34.616", "Si -0.217 3.928 35.960", "Si -0.826 5.829 37.202", "Si -0.068 2.023 32.016", "Si -1.987 9.801 33.331", "Si -5.756 4.028 34.751", "Si -0.105 7.771 36.007", "Si -3.187 1.930 37.270", "Ti -3.244 10.931 39.874", "N -3.329 6.160 39.409", "Ti -4.214 9.065 41.984", "N -4.211 4.238 41.903", "Ti -5.178 7.125 44.027", "N -1.326 10.018 44.076", "Ti -2.272 8.177 39.917", "N -2.261 3.320 39.886", "Ti -3.230 6.140 41.944", "N 0.605 9.058 41.951", "Ti -4.219 4.246 44.021", "N -0.366 7.133 44.063", "Ti 0.582 9.022 39.843", "N 0.609 4.208 39.879", "Ti -0.370 7.108 41.944", "N -0.366 2.304 41.949", "Ti -1.326 5.210 44.058", "N 2.522 8.092 44.084", "Ti 1.597 6.208 39.957", "N -6.141 5.169 39.829", "Ti 0.556 4.211 41.966", "N -3.253 10.967 41.947", "Ti -0.364 2.309 44.067", "N -4.217 9.052 44.080", "Ti -5.236 7.156 39.954", "N -1.329 10.008 39.887", "Ti -6.161 5.185 41.964", "N -2.290 8.083 41.919", "Ti -3.247 10.974 44.066", "N -3.250 6.166 44.038", "Ti -4.277 4.161 39.898", "N -0.347 7.181 39.866", "Ti -1.294 10.005 41.966", "N -1.325 5.209 41.900", "Ti -2.289 8.089 44.027", "N -2.289 3.283 44.059", "Ti -1.208 5.141 39.783", "N 2.523 8.061 39.898", "Ti -2.260 3.280 41.925", "N 1.559 6.164 41.972", "Ti 0.595 9.066 44.077", "N 0.595 4.243 44.077", "Ti -0.336 2.222 39.828", "N -4.237 8.999 39.966", "Ti 2.517 8.125 41.988", "N -5.177 7.113 41.931", "Ti 1.559 6.172 44.057", "N -6.140 5.202 44.068", "Ti -6.140 5.210 46.171", "N -2.291 8.096 46.148", "Ti -3.256 10.988 48.259", "N -3.258 6.178 48.267", "Ti -4.223 9.071 50.374", "N -4.223 4.259 50.373", "Ti -5.188 7.151 52.482", "N -1.338 10.038 52.482", "Ti -6.150 5.226 54.584", "N -2.300 8.113 54.584", "Ti -1.330 10.024 46.181", "N -1.330 5.211 46.154", "Ti -2.296 8.105 48.264", "N -2.297 3.293 48.280", "Ti -3.260 6.181 50.359", "N 0.589 9.071 50.370", "Ti -4.225 4.263 52.482", "N -0.376 7.151 52.482", "Ti -1.338 10.038 54.584", "N -1.338 5.226 54.584", "Ti -2.292 3.294 46.169", "N 1.554 6.175 46.164", "Ti 0.589 9.066 48.253", "N 0.592 4.254 48.277", "Ti -0.372 7.145 50.372", "N -0.372 2.334 50.373", "Ti -1.338 5.226 52.482", "N 2.512 8.113 52.482", "Ti -2.300 3.301 54.584", "N 1.549 6.188 54.584", "Ti 2.517 8.097 46.173", "N -5.180 7.133 46.150", "Ti 1.557 6.177 48.264", "N -6.143 5.217 48.277", "Ti 0.587 4.257 50.370", "N -3.260 10.995 50.373", "Ti -0.376 2.339 52.482", "N -4.225 9.076 52.482", "Ti 2.512 8.113 54.584", "N -5.188 7.151 54.584", "Ti -4.216 9.054 46.173", "N -4.216 4.249 46.145", "Ti -5.184 7.141 48.265", "N -1.333 10.028 48.277", "Ti -6.149 5.221 50.371", "N -2.298 8.108 50.374", "Ti -3.263 11.000 52.482", "N -3.263 6.188 52.482", "Ti -4.225 9.076 54.584", "N -4.225 4.264 54.584", "Ti -3.257 6.174 46.176", "N 0.596 9.061 46.165", "Ti -4.222 4.253 48.263", "N -0.372 7.140 48.280", "Ti -1.334 10.033 50.368", "N -1.336 5.221 50.370", "Ti -2.300 8.113 52.482", "N -2.300 3.301 52.482", "Ti -3.263 6.188 54.584", "N 0.587 9.076 54.584", "Ti -0.373 7.135 46.172", "N -0.369 2.323 46.164", "Ti -1.332 5.218 48.254", "N 2.517 8.104 48.280", "Ti -2.296 3.296 50.376", "N 1.552 6.182 50.374", "Ti 0.587 9.076 52.482", "N 0.587 4.263 52.482", "Ti -0.376 7.151 54.584", "N -0.376 2.339 54.584", "Ti 0.598 4.248 46.175", "N -3.255 10.986 46.163", "Ti -0.369 2.328 48.261", "N -4.220 9.063 48.280", "Ti 2.514 8.110 50.377", "N -5.185 7.145 50.373", "Ti 1.549 6.188 52.482", "N -6.150 5.226 52.482", "Ti 0.587 4.264 54.584", "N -3.263 11.000 54.584", "Cl 1.929 5.918 37.590"]}, "notes_on_the_results": {"warnings": ["In r²SCAN the Fermi level of the doped cell lies at or past a band edge of Si. Carriers then limit the shift, which depends on the method's gap and the slab's thickness.", "In r²SCAN the segregation energy from Si changes by +0.20 eV at the lower density, so the main value isn't a lone dopant's."]}, "run_times": ["r²SCAN relaxation in our DFT code, 47 runs (253 to 254 atoms): 539 to 2,066 s each on 16 vCPUs (AMD EPYC).", "search of the dopant's sites with the learned potential PET-MAD (253 atoms): 916 s on 16 vCPUs (AMD EPYC).", "r²SCAN single point in our DFT code, 11 runs (2 to 254 atoms): 3 to 271 s each on 16 vCPUs (AMD EPYC, Intel Xeon).", "r²SCAN relaxation in our DFT code, 9 runs (254 to 507 atoms): 890 to 2,883 s each on 32 vCPUs (AMD EPYC).", "r²SCAN single point in our DFT code, 13 runs (253 to 507 atoms): 443 to 1,552 s each on 32 vCPUs (AMD EPYC).", "HSE06 single point in our DFT code, 10 runs (253 to 254 atoms): 324 to 473 s each on 32 vCPUs (AMD EPYC).", "HSE06 single point in our DFT code (2 atoms): 7 s on 16 vCPUs (AMD EPYC).", "run in our DFT code that needed a larger machine (507 atoms): 1,526 s on 32 vCPUs (AMD EPYC).", "run in our DFT code that needed a larger machine (507 atoms): 1,056 s on 60 vCPUs (Intel Xeon).", "r²SCAN single point in our DFT code (507 atoms): 1,146 s on 60 vCPUs (Intel Xeon).", "r²SCAN band edges of a bulk crystal in our DFT code, 2 runs (2 atoms): 5 s each on 16 vCPUs (AMD EPYC).", "HSE06 band edges of a bulk crystal in our DFT code (2 atoms): 7 s on 16 vCPUs (AMD EPYC)."]}